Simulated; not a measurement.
{"formula": "Sc8C4N", "space_group": "R-3m", "property": "dilute substitutional solute", "of": {"solute": "Zn"}, "method": {"name": "r²SCAN supercell, relaxed in a fixed cell and corrected for its strain", "program": "dft", "known_error": "In pure non-magnetic metals, plain r²SCAN missed 22 measured heats of solution by 0.13 eV on average and up to 0.5, 32 changes of volume by 0.6 Å³ and up to 3.8, with transition metals' the worst, and 18 bindings with a vacancy by 0.07 eV and up to 0.2, and all three heats at saturation were 0.3 to 0.7 eV too high; no compound was checked; no magnet was checked in this functional."}, "notes": ["One atom of Zn took the place of one of C or N or Sc in a ferromagnetic supercell of 52 atoms that repeats every 9.4 Å, and the atoms were relaxed in the fixed cell. Each of five unlike sites was calculated.", "An element's sites are numbered in the order in which the structure lists them.", "The remaining notes are on the crystal's structure and ground state.", "r²SCAN can give a metal moments that are too large, or that the real one lacks, and can choose the wrong order."], "caution": "Some of these results are doubtful; see the notes after them.", "structure": {"cell": {"a": 6.624, "c": 16.251}, "sites": [["Sc", "6c", 0, 0, 0.2607], ["Sc", "18h", 0.1608, 0.8392, 0.589], ["C", "3a", 0, 0, 0], ["C", "9e", 0.5, 0, 0], ["N", "3b", 0, 0, 0.5]], "relaxed_in": "r²SCAN", "starting_structure": "a calculated one from the Alexandria database"}, "values": {"replaces": "C", "site": ["C", "3a", 0, 0, 0], "heat_of_solution_from_its_element_eV": 0.47, "chemical_potential_of_the_replaced_atom_for_that_heat_from_its_element_eV": -1.01, "heat_of_solution_at_saturation_eV": 1.08, "change_of_volume_Å3_per_solute_atom": 14.6}, "ground_state": {"method": "r²SCAN", "program": "dft", "energy_above_hull_meV_per_atom": 36, "magnetic_order": "ferromagnetic", "kind_of_order_is_decided_in_this_method": false}, "notes_on_the_results": {"notes": ["Its heat of solution on C1 is 0.47 eV, counted from hcp Zn (space group P6_3/mmc). By these energies the host lies above a mixture of other phases, and so can't grow in equilibrium. The conditions that those would set stand in for its growth, with a chemical potential, counted from the element at 0 K, of −1.01 eV for C. The heat would be 0.67 eV on N, 0.73 eV on Sc1, 2.18 eV on Sc2 and 2.37 eV on C2. At saturation the heat on C1 is 1.08 eV, with chemical potentials, counted from the elements at 0 K, of −0.61 eV for Zn and −1.01 eV for C, in equilibrium with solid Sc₂C (structure by analogy), solid Sc₄C₃ from the Materials Project and solid Sc₃Zn₃C from Alexandria. That heat depends on how stable solid Sc₂C and solid Sc₃Zn₃C really are, for which only a predicted structure was used. The higher the heat at saturation, the less dissolves. The host lies 36 meV per atom above its competing phases of other formulas, and is taken as level with them for the chemical potentials, which is a convention: setting them by the host and some of those phases could move a heat by many times that much.", "With the Zn on C1, relaxing moves the nearest atoms: 6 Sc by 0.27 Å outwards. The Zn stays on the site, and as nearest neighbours has 6 Sc at 2.62 Å. By the cell's stress and the host's bulk modulus, each atom of Zn would swell the crystal by 14.6 Å³, or 92% of a mean atom's volume. For the fixed cell's strain, 0.07 eV has been taken off its energy there. For a large misfit, larger cells changed the heats by up to 0.2 eV in our three tests, and may change them by more. The Zn has next to no moment. It changes the crystal's net moment by −3.33 μB.", "On N the Zn would change the volume by +19.3 Å³, and has 6 Sc at 2.58 Å. On Sc1 it would change the volume by −5.2 Å³, and has 3 C at 2.23 Å. On Sc2 it would change the volume by −2.1 Å³, and has 3 C at 2.12 to 2.16 Å, 3 Sc at 2.85 to 2.90 Å and 1 N at 2.92 Å. On C2 it would change the volume by +3.8 Å³, ends 1.32 Å off the site, and has 2 C at 2.27 to 2.33 Å and 3 Sc at 2.37 to 2.42 Å.", "No site between the atoms was calculated. Each cell was relaxed again after the Zn had been pushed 0.3 Å off its place, so that no symmetry could hold it. That lowered the cell's energy by 0.20 eV for the lone Zn on C2, and the results above are for that form. A lower form may still have been missed. Zero-point motion and the entropy of vibrations are left out."]}, "run_times": {"this_property": ["Choice of a supercell: 2 s on 16 vCPUs (Intel Xeon).", "r²SCAN single point (13 atoms, 784 k-points, spin-polarised): 79 s on 4 vCPUs (Intel Xeon Platinum 8375C).", "r²SCAN single point, 8 runs: from 14 s (13 atoms, 784 k-points, spin-polarised) to 16 min (52 atoms, 196 k-points, spin-polarised) on 16 vCPUs, summing to 31 min.", "r²SCAN relaxation in a fixed cell, 17 runs (52 atoms, 3×3×3 k-mesh, spin-polarised): from 34 s (7 steps) to 9.5 min (8 steps) on 16 vCPUs, summing to 48 min.", "Together these used 21 vCPU-hours.", "Its runs, timed or not, include those on the perfect crystal, but not any shared ones behind its elements' energies and its competing phases."]}}